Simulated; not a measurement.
{"formula": "NaCoO2", "space_group": "R-3m", "property": "band gap", "method": {"name": "HSE06, without phonons or spin–orbit coupling, but for the values that name the coupling", "program": "dft", "known_error": "In our tests on eight compounds of Cr, Fe, Co or Ni without moments, HSE06's gap was always wider than the measured one, by 0.5 to 2.3 eV, about as much as it lay above plain r²SCAN's."}, "notes": ["If this gap lies between the filled and the empty d levels of Co, HSE06 may overstate it, since in pyrite it sets such levels over 1 eV farther apart than GW does (Zhang and Jiang, 2021, Front. Chem. 9, 747972).", "HSE06's band edges were sought on its k-mesh, at points where the ground state's bands lie at or near their edges, and where its own levels pointed to a narrower gap. So a place that symmetry doesn't fix is usually taken from those bands, and is only rough.", "Coordinates of k are in the reciprocal axes of the conventional cell."], "structure": {"cell": {"a": 2.88, "c": 15.543}, "sites": [["Na", "3a", 0, 0, 0], ["Co", "3b", 0, 0, 0.5], ["O", "6c", 0, 0, 0.2305]], "relaxed_in": "r²SCAN+U (U = 2.3 eV on Co)", "starting_structure": "a calculated one from the Materials Project"}, "values": {"band_gap_eV": 4.09, "gap_type": "indirect", "valence_top_at": "near k = (0.14, 0.02, 1.33)", "conduction_bottom_at": "near k = (0.25, 0, 1)", "least_direct_gap_eV": 4.21, "least_direct_gap_at": "near k = (0.23, 0, 1.11)", "band_gap_with_spin_orbit_eV": 4.08}, "ground_state": {"method": "r²SCAN+U", "program": "dft", "energy_above_hull_meV_per_atom": 0, "band_gap_eV": 2.76, "magnetic_order": "none"}, "notes_on_the_results": {"notes": ["At their nearest, the two edges' k-points lie 0.28 Å⁻¹ apart.", "The gap with spin–orbit coupling is HSE06's, less the 0.01 eV that the coupling takes from the gap in r²SCAN on this structure."]}, "run_times": {"this_property": ["HSE06 single point with band energies (4 atoms, 256 k-points, bands at 4 k-points): 8 s on 16 vCPUs (AMD EPYC).", "r²SCAN single point, 2 runs (4 atoms): 5 s (256 k-points) and 6 s (1,323 k-points) on 4 vCPUs (AMD EPYC).", "r²SCAN single point with band energies, 3 runs (4 atoms, 256 k-points): from 3 s (bands at 22 k-points) to 6 s (bands at 156 k-points) on 4 vCPUs (AMD EPYC), summing to 14 s.", "r²SCAN+SOC single point with band energies (4 atoms, 256 k-points, with a search for the band edges over many further k-points): 7 s on 4 vCPUs (AMD EPYC).", "Together these used 4.3 vCPU-minutes.", "Of these, the runs added for a hybrid functional (methods run: HSE06) used 2.1 vCPU-minutes.", "Of these, the runs added for a study of the band edges with spin–orbit coupling (methods run: r²SCAN, r²SCAN+SOC) used 2.1 vCPU-minutes.", "A calculation may also rest on runs that weren't added for it."]}}